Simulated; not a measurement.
{"material": "amorphous Al₈₆Mg₁₄ oxide", "nominal_atomic_percent": {"Al": 35.39, "Mg": 5.76, "O": 58.85}, "how_its_cells_were_made": "The learned potential PET-MAD-S 1.6 cooled 6 melts of about 102 atoms (starting temperature 3100 to 3500 K) at 68 to 77 K/ps, with its pressure corrected to DFT's, to 45% of their starting temperature, and then to 300 K in a few ps. VASP, in r²SCAN+rVV10 without spin, then relaxed each glass's atoms and volume at 0 K. Springs kept the hot anions from pairing. So fast a quench leaves more disorder than a real glass has, and the composition may really crystallise or unmix.", "cells": 6, "density": {"method": "The volume that VASP's r²SCAN+rVV10 gave after the learned potential's quench.", "known_error": "It was 4% from the measured density (root mean square) in 45 oxide glasses and dense films.", "g_per_cm3": 3.14}, "thermal_conductivity": {"method": "Calculated by the harmonic theory of Allen and Feldman, in r²SCAN+rVV10 without spin, by our plane-wave PAW DFT code. That relaxed each cell's atoms again at its volume, to 0.003 eV/Å, and found its force constants by perturbation theory, at 500 eV and Γ. They were interpolated to 4×4×4 wavevectors, with the long-ranged forces of the Born charges. A mode's diffusivity sums its couplings to the others by the heat flux, and we gave that sum's delta function a Gaussian's standard deviation of 1.5 meV, which is four spacings of the lower half of the modes. The modes have Bose–Einstein statistics, and the structure is frozen at every temperature. Anharmonicity, the long free paths of sound waves, any electrons' heat and a film's interfaces are left out.", "known_error": "It usually reads low, and it failed its check on films. For about 55 bulk oxide glasses at room temperature, it gave a median 0.8 of the measured value, and 0.65 to 1.1 for eight in ten. About a quarter of those were measured as diffusivities, which we multiplied by our own heat capacities. For 19 oxide and nitride films the median was 0.8 too, but that range was 0.5 to 1.6, and it predicted the changes between one laboratory's films no better than assuming none. In–Zn and In–Ga–Zn oxides read 0.45 to 0.75, and no oxide of Hf or Zr could be checked. Other temperatures are nearly unchecked, and the cold values can be much lower still, as Si₃N₄'s was at 100 K.", "numerical_tests": "In tests on three to fourteen oxide cells each, other k-points, a higher cutoff or HSE06 moved the value at 300 K by under 2%. Twice the atoms moved Al₂O₃'s by 2%, and SiO₂'s by −1 ± 8%. VASP's force constants, with our own sum, agreed within 3% in two cells.", "cautions": ["Some of these results are doubtful; see the notes after them."], "at_300_k_w_per_m_k": 1.54, "its_standard_error_over_the_cells": 0.03, "by_cell_at_300_k_w_per_m_k": {"1": 1.63, "2": 1.51, "3": 1.6, "4": 1.45, "5": 1.58, "6": 1.45}, "thermal_diffusivity_at_300_k_mm2_per_s": 0.614, "by_temperature_w_per_m_k": {"100 K": 0.586, "150 K": 0.936, "200 K": 1.2, "250 K": 1.4, "300 K": 1.54, "400 K": 1.72, "500 K": 1.82, "600 K": 1.89}, "notes_on_the_results": {"cautions": ["In cells 1, 2 and 5, halving or doubling the Gaussian changes the value at 100 K by 10 to 13%."]}}, "minimum_thermal_conductivity": {"method": "Cahill and Pohl's formula, for comparison, with the speeds of sound from Voigt's averages of VASP's r²SCAN+rVV10 elastic constants. For those a learned potential proposed how the ions follow a strain.", "known_error": "For about 75 oxides and nitrides, the value at 300 K was a median 1.0 times the measured one, and 0.7 to 1.6 for eight in ten. Such cells' Young's moduli average about a fifth under the measured ones, so the speeds are probably a tenth low.", "longitudinal_and_transverse_speeds_km_per_s": [7.86, 4.33], "at_300_k_w_per_m_k": 1.4, "at_high_temperature_w_per_m_k": 1.9}, "thermodynamics": {"method": "Our harmonic sums over the same r²SCAN+rVV10 modes of our DFT code, at constant volume.", "known_error": "They weren't checked against measurements. They leave out anharmonicity, expansion, the glass transition and the configurational entropy.", "heat_capacity_j_per_g_k": {"100 K": 0.228, "150 K": 0.406, "200 K": 0.564, "250 K": 0.694, "300 K": 0.797, "400 K": 0.938, "500 K": 1.02, "600 K": 1.08}, "vibrational_entropy_at_300_k_j_per_k_and_mole_of_atoms": 13.4, "zero_point_energy_mev_per_atom": 89.4}, "vibrations": {"method": "Our sums over the same harmonic r²SCAN+rVV10 modes and Allen–Feldman diffusivities of our DFT code, with the cells pooled. A participation ratio is 1 where all atoms share a mode's energy equally.", "known_error": "They weren't checked against measurements. In four cells of various glasses, VASP's wavenumbers agreed within about 5 cm⁻¹ (root mean square). So small a cell describes the lowest band poorly, and overstates a localised mode's participation ratio.", "columns": ["per cent of the modes", "their mean diffusivity in mm²/s", "per cent of the conductivity at 300 K", "their mean participation ratio at Γ", "per cent of the infrared intensity at Γ, by the Born charges of every cell"], "by_wavenumber_per_cm": {"0 to 100": [2.2, 1.461, 8.0, 0.3, 0.5], "100 to 200": [10.7, 0.801, 20.5, 0.49, 2.1], "200 to 300": [14.9, 0.731, 24.2, 0.5, 5.0], "300 to 400": [14.8, 0.668, 19.7, 0.49, 9.8], "400 to 500": [12.8, 0.553, 12.2, 0.48, 12.2], "500 to 600": [11.6, 0.419, 7.0, 0.43, 15.7], "600 to 700": [10.7, 0.299, 3.8, 0.36, 19.3], "700 to 800": [10.1, 0.251, 2.4, 0.29, 19.6], "800 to 900": [8.2, 0.268, 1.6, 0.24, 11.6], "900 to 1000": [3.7, 0.247, 0.5, 0.13, 3.7], "1000 to 1100": [0.3, 0.16, 0.0, 0.03, 0.4]}}, "dielectric_response": {"method": "Perturbation theory in r²SCAN+rVV10 by our DFT code, on a shifted 2×2×2 mesh, with the ions' part from the harmonic modes at Γ. One soft mode can dominate that part in a cell, so these are medians over every cell.", "known_error": "These weren't themselves checked against measurements. In 356 oxide cells both constants were a median 2% above those of a method in VASP, whose static constant erred by about 25% against measured oxides. That one was 1.6 to 1.8 times too high for five of nine films with much La or Zr, and only 0.4 to 0.6 of the four highest measured constants, those of Nb₂O₅, SrTa₂O₆, LaLuO₃ and a bismuth borate.", "electronic_dielectric_constant": 2.83, "static_dielectric_constant": 8.71, "mean_born_charges_e": {"Al": 2.72, "Mg": 2.04, "O": -1.84}}, "run_times": ["r²SCAN+rVV10 relaxation, perturbation theory with a field and Allen–Feldman sums in our DFT code, 6 runs (100 to 102 atoms): 317 to 422 s each on 16 vCPUs (AMD EPYC)."]}